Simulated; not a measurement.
{"formula": "Ca8RhBi2", "space_group": "C2/m", "property": "electric field gradients and quadrupole couplings", "method": {"name": "r²SCAN", "program": "dft", "known_error": "In our tests on 74 crystals, none a known magnet or with a U, 83 quadrupole couplings lay typically 10% from the measured ones, but small ones can be far off, and in four salts with nearly degenerate d orbitals Fe's Mössbauer splittings were mostly 1.6 to 3 times too large."}, "notes": ["The gradients are for atoms at rest. Vzz is the tensor's principal value of largest size. A coupling is the size of eQVzz/h, for the isotope's tabulated quadrupole moment Q (Stone, IAEA, INDC(NDS)-0833, 2021, and for Bi arXiv:2503.19488). A site's number counts its element's sites in the structure's order. The gradients are calculated with harder PAW data than usual, which can change the gradients at elements other than Bi by about a tenth.", "Spin–orbit coupling is left out, which can move the gradients at and beside Bi. In our tests it moved some heavy elements' by next to nothing, and Bi's in Bi₂Se₃ by over half.", "The gradients are those of the magnetic state, whose order, uneven filling of the orbitals or slight distortion can give a site a gradient or an asymmetry that the structure's symmetry forbids. Where it makes a site's atoms differ, the largest is given. An NQR line leaves out the hyperfine field of that order, which would split it.", "The remaining notes are on the crystal's structure and ground state.", "r²SCAN can give a metal moments that are too large, or that the real one lacks, and can choose the wrong order."], "caution": "Some of these results are doubtful; see the notes after them.", "structure": {"cell": {"a": 20.171, "b": 5.201, "c": 7.046, "beta": 106.11}, "sites": [["Ca", "4i", 0.0858, 0, 0.4224], ["Ca", "4i", 0.1419, 0, 0.9729], ["Ca", "4i", 0.2837, 0, 0.6944], ["Ca", "4i", 0.474, 0, 0.1937], ["Rh", "2a", 0, 0, 0], ["Bi", "4i", 0.3161, 0, 0.2623]], "relaxed_in": "r²SCAN", "starting_structure": "a calculated one from the Alexandria database"}, "values": {"sites": {"Ca1": {"Vzz_1e21_V_per_m2": 2.17, "asymmetry": 0.45, "isotope": "43Ca", "quadrupole_coupling_size_MHz": 2.14, "highest_NQR_line_MHz": 0.449}, "Ca2": {"Vzz_1e21_V_per_m2": -2.49, "asymmetry": 0.04, "isotope": "43Ca", "quadrupole_coupling_size_MHz": 2.46, "highest_NQR_line_MHz": 0.527}, "Ca3": {"Vzz_1e21_V_per_m2": 1.0, "asymmetry": 0.63, "isotope": "43Ca", "quadrupole_coupling_size_MHz": 0.991, "highest_NQR_line_MHz": 0.203}, "Ca4": {"Vzz_1e21_V_per_m2": -2.46, "asymmetry": 0.79, "isotope": "43Ca", "quadrupole_coupling_size_MHz": 2.43, "highest_NQR_line_MHz": 0.486}, "Rh": {"Vzz_1e21_V_per_m2": -1.25, "asymmetry": 0.03}, "Bi": {"Vzz_1e21_V_per_m2": 11.4, "asymmetry": 0.06, "Vzz_axis": "at 48° to its shortest bond (to Ca)", "isotope": "209Bi", "quadrupole_coupling_size_MHz": 116, "highest_NQR_line_MHz": 19.4}}}, "ground_state": {"method": "r²SCAN", "program": "dft", "energy_above_hull_meV_per_atom": 106, "magnetic_order": "ferromagnetic", "kind_of_order_is_decided_in_this_method": false}, "notes_on_the_results": {"notes": ["By Löwdin's projections, Bi's p orbital along the axis of Vzz holds 1.38 electrons, and the two across it 1.41 each on average. These counts move charge from anions to cations, so they compare only between sites with like neighbours, and to about 0.03 electron. In our tests an imbalance of under 0.2 electron followed the gradient poorly.", "At Ca1, Ca2, Ca3, Ca4 and Rh, a coarser mesh of k-points may change the gradient by up to a quarter, or by 0.04 × 10²¹ V/m² where it is small."]}, "run_times": {"this_property": ["r²SCAN single point with electric field gradients, 2 runs (11 atoms, spin-polarised, 800 eV cutoff): 3.2 min (280 k-points) and 5.7 min (576 k-points) on 16 vCPUs (AMD EPYC).", "r²SCAN single point (11 atoms, 280 k-points, spin-polarised): 93 s on 16 vCPUs (AMD EPYC).", "Together these used 2.8 vCPU-hours."]}}